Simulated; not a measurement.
{"film": "amorphous Ga–Zn oxide (Ga:Zn = 1:1)", "defect": "one added H", "series": "Added H atoms in amorphous Ga–Zn oxide (Ga:Zn = 1:1), from site to site", "method": "Plane-wave PAW DFT in our DFT code, at the one k-point (¼, ¼, ¼) and at the film's own fixed lattice. r²SCAN found the structures, with the middle of a smooth cutoff at 330 eV in the searches and then at 540 eV. HSE06, DD-PBE0 and HISS are single points at those structures, at 510 eV. DD-PBE0 has 1/ε∞ = 0.306 of exact exchange, by the film's calculated ε∞, and HISS is a double range-separated hybrid. An even number of electrons was relaxed without spin, and then tested for a lower magnetic state in r²SCAN, but in the hybrids only at saddles with a narrow gap. \"HSE06, relaxed\" is no single point, but has each structure converged again in HSE06. At each charge DFT relaxed starting structures about the site, and for a full shell that stayed there a learned potential proposed more. The lowest form at the site was taken, which needn't be the lowest in the cell. Where hops were searched, it then settled, step by step, into any lower minimum that it reaches with its electrons kept, either over less than 0.2 eV or, if that minimum is no hop away, by a way no higher than its lowest hop. Values are for the settled form unless they say otherwise. H was searched throughout one sphere, of radius 3.5 Å about an O, so its forms lie at different places. At +1 it's a hydroxyl. At −1 it was searched as H⁻ on metal, and separately as a hydroxyl beside two electrons that metals trap within 4.2 Å of the H, and a level takes the lower of those in each method unless it says otherwise. That second search mostly began by drawing two metals together as the O between them made way. It had no learned potential, hops or settling, so how fast its form arises is unknown, and charge 0 wasn't started from it. A formation energy has the Fermi level at the conduction edge, counts O from ½O₂ and H from ½H₂ at rest, and has Kumagai and Oba's correction for a charge's images. A level (q/q′) is the Fermi level at which those charges tie. Levels are counted from the same method's conduction edge in the perfect cell, with its atoms at rest, so a negative one is in the gap and a positive one in the band. That edge is at Γ, from a 2×2×2 mesh. Electrons that spread over more than a quarter of the atoms are the band's, and give no value. Atoms' shares and charges, lengths and harmonic wavenumbers are r²SCAN's. A free energy adds the ideal gas and three modes for each atom that comes or goes, and no other change in the film's vibrations or edges. To see whether the glass itself had relaxed, each full shell's form was undone, with any missing O put back in the best of up to 25 holes. A form one hop away wasn't, and may include such a gain. It's the end of one of the lowest few hops, and others may end lower. In, Ga and Zn count as bonded to O within 2.65, 2.35 and 2.5 Å, and to H within 2.45, 2.2 and 2.25. A bond to O is broken or made if it passes that by 0.15 Å on both sides. Coordinates are in Å from the O, the vacant site, the H or the middle of two H.", "film's_making": "The film is modelled by 8 cubic, periodic and stoichiometric cells of 162 atoms, with no surface and no hydrogen of their own. A learned potential cooled each from a melt, at 10 K/ps from 1,900 to 700 K, at no pressure. r²SCAN relaxed the cells to zero pressure, though a cube keeps a shear stress of about 1 GPa, and aged them: it put a vacancy (neutral, and +2) or a proton at each O, or a hydride beside each metal atom, relaxed, undid that and relaxed again, and kept any form that was over 0.04 eV lower with no O–O or metal–metal bond. A wider search can still find lower ones. A sputtered or ALD film isn't made so, and its structure may differ.", "known_errors": "At 34 sites r²SCAN's search was repeated with twice the effort and another seed. Of their 60 forms, 49 kept their energy within 0.05 eV. Seven came out lower, by up to 0.4 eV (about 30% of r²SCAN's gap), and four higher, by up to 0.75. Forms in five compositions were relaxed again in cells eight times as large, in r²SCAN at the lower cutoff and with no new search. Some bare vacancies then gave their electrons to the band, and fell by 0.4 to 1.5 eV (30% of r²SCAN's gap or more), so the small cell can hold forms that a film wouldn't. They were all three neutral ones whose filled level lay within 0.3 eV of the conduction edge, three of 13 from there to 0.7, and seven of nine at +1 within 0.6, but none of 13 deeper forms. With electrons kept at the defect, 39 levels moved by 0.05 eV (root mean square; 4% of that gap), and 81 formation energies by 0.06, but 20 others, in which more than five atoms move over 0.5 Å, by 0.18 (15%). At the same structures, 16 r²SCAN levels differed in VASP by 0.04 eV, and 40 formation energies by 0.07 (root mean squares; 3 and 5% of the gap). From each method's conduction edge, 29 levels lay on average 0.57 eV higher in r²SCAN than in the RPA with G₀W₀'s edge, and 0.40 higher in HSE06 (19 and 14% of G₀W₀'s gap). DD-PBE0's and HISS's differed from the RPA's by 2 and 5% of it (root mean squares), though their gaps are 17% wider. Those tests were made before the hydroxyl was searched at −1. With about twice the starts its energy stayed within 0.05 eV at 17 of 24 sites, fell at six, by up to 0.3 eV (about 25% of r²SCAN's gap), and rose at one, by 0.4. A site then also starts from the whole cell's other minima, which lowered about one in eight, by a median of 0.3 eV and up to 1.2. Others may be missed by as much. In cells eight times as large, 20 forms with two electrons trapped beside one H were relaxed again too. Five of the nine whose filled level lay over r²SCAN's conduction edge or within 0.3 eV of it gave them to the band, but none of 11 deeper ones. With their electrons kept, their levels moved by 0.05 eV (root mean square; 3% of r²SCAN's gap). With the hydroxyl, 13 r²SCAN levels differed in VASP by 0.02 eV (2% of the gap), and 11 lay on average 0.57 eV over the RPA's, HSE06's 0.36 over, DD-PBE0's 0.04 under and HISS's 0.06 over (19, 12, 1 and 2% of G₀W₀'s gap). The correction for images puts its whole charge at the H, which by a model of two point charges lowers its level by about 0.02 eV.", "lab_check": "We found no measured thermodynamic level or formation energy of this defect in an amorphous film, so those and their trends with composition are unchecked. r²SCAN and HSE06 make H a shallow donor in crystalline ZnO, In₂O₃ and β-Ga₂O₃, as H or muonium is observed to be, while DD-PBE0 and HISS put its (+1/−1) level 0.3 eV under β-Ga₂O₃'s conduction edge. In dense amorphous InGaZnO₄ each method makes the lowest H⁺ stabler than the lowest H⁻ up to the conduction edge, in all eight cells, and in HSE06 no neutral atom was stable at any of 58 sites, as measured carriers and muons imply. A hydroxyl beside two trapped electrons, which was searched after that check, is stabler than the cell's lowest H⁺ at the edge in one of them in DD-PBE0 and HISS, and in none in r²SCAN or HSE06. With no bar set, H⁻'s filled level there (at the 50 or so sites where it stood out from the valence band) was on average 27% shallower in HSE06 than a measured state that grows with H but may be OH's, and 3 to 6% deeper in HISS and DD-PBE0. Five of hydrogen's harmonic wavenumbers in crystalline ZnO and In₂O₃ were 5.3% from measured ones in r²SCAN (root mean square, with the stretches' anharmonicity taken out), which just misses our bar of 5%. HSE06's gap of amorphous InGaZnO₄ is 21% under measured ones, and DD-PBE0's and HISS's are 8 to 9% over.", "cell": {"atoms": "Ga36 Zn36 O90", "side_Å": 12.7, "film's_density_g/cm³": 5.17}, "site": "cell 5, site 148, an O that was chosen at random, apart from its cell's others", "cell's_gap_eV": {"r²SCAN": 1.92, "HSE06": 3.17, "DD-PBE0": 4.44, "HISS": 4.1, "HSE06, relaxed": 3.19}, "calculated_static_permittivity_in_the_correction": 10.8, "charges": [{"charge": "+1", "starting_structures": "58, of which 8 went to another place or bonding", "hydrogen_is": "a hydroxyl", "hydrogen": [{"nearest_O_Å": 0.993, "next_O_Å": 1.69, "between_those_O_Å": 2.66, "nearest_O's_metals": "Zn at 1.91 Å (4 O), Zn at 1.99 Å (4 O), Ga at 2.35 Å (5 O)", "Bader_charge_e": 0.61}], "from_the_chosen_site_Å": 2.74, "film's_change": {"furthest_move": "Ga by 1.14 Å", "move_over_0.5_Å": "1 Ga, 1 O and 1 Zn", "bonds_broken": "1 Ga–O", "bonds_made": "1 Ga–O and 1 Zn–O"}, "atoms_within_3.5_Å_xyz": "H 0.00 0.00 0.00; O -0.07 0.31 0.94; O 0.54 -0.57 -1.50; Zn 1.75 0.90 0.99; Zn -1.77 1.27 1.29; Ga -0.74 0.16 -2.54; Zn 0.28 -2.51 -0.95; O 0.41 -2.54 1.05; Ga -0.72 -1.59 2.16; Zn 2.48 -0.40 -1.37; O -2.35 -0.82 1.43; O -2.43 -0.29 -1.73; O 1.85 2.33 -0.37; O 2.97 -0.77 0.48; Ga -2.74 -1.54 -0.36; O -2.60 2.20 -0.17; O -1.67 -2.88 -0.95", "H's_wavenumbers_cm⁻¹": [3163, 1174, 940], "formation_energy_eV": {"r²SCAN": -0.37, "HSE06": -0.14, "DD-PBE0": 0.33, "HISS": 0.09, "HSE06, relaxed": -0.14}, "of_which_the_images'_correction_in_r²SCAN_eV": 0.12, "to_add_for_a_free_energy_eV": {"for its H, against 0.05 bar of H₂": {"100 °C": 0.45}}}, {"charge": "0", "searched_without": "any start from the hydroxyl beside trapped electrons, which with one electron may be a form too, and the lowest", "starting_structures": "2, of which 1 trapped their charge elsewhere in the film and 1 gave electrons to the conduction band", "no_form": "r²SCAN found none here, and the hybrids weren't tried."}, {"charge": "−1", "searched_as": "H⁻ on metal", "starting_structures": "45, of which 9 went to another place or bonding and 1 gave electrons to the conduction band", "hydrogen_is": "H on metal", "hydrogen": [{"nearest_O_Å": 2.841, "its_metals": "Zn at 1.65 Å (3 O), Zn at 1.72 Å (3 O)", "Bader_charge_e": -0.43}], "from_the_chosen_site_Å": 2.84, "film's_change": {"furthest_move": "O by 1.95 Å", "move_over_0.5_Å": "2 O, 1 Ga and 1 Zn", "bonds_broken": "2 Zn–O", "bonds_made": "2 Zn–O"}, "atoms_within_3.5_Å_xyz": "H 0.00 0.00 0.00; Zn -0.87 1.32 0.48; Zn -0.38 -0.80 -1.48; O 0.57 0.34 -2.76; O 0.22 -1.48 2.43; O -1.53 -2.46 0.25; O -0.75 1.29 2.50; O -2.83 0.97 0.55; O -2.19 -0.52 -2.08; O 2.41 1.81 -0.59; O -0.49 3.01 -0.41; Zn 1.92 -2.04 1.47; O 3.12 -0.66 0.46; Ga 2.82 1.20 1.11; Ga 0.49 0.15 3.23; Ga 1.99 1.28 -2.27; Ga -1.42 -2.28 2.05; O 0.57 -2.39 -2.36", "H's_wavenumbers_cm⁻¹": [1508, 1022, 610], "highest_filled_Kohn–Sham_level_with_over_8%_on_H,_where_near_or_over_the_valence_edge_eV": {"HSE06": -2.65, "DD-PBE0": -3.9, "HISS": -3.54, "HSE06, relaxed": -2.7}, "formation_energy_eV": {"r²SCAN": 1.08, "HSE06": 0.91, "DD-PBE0": 0.39, "HISS": 0.55, "HSE06, relaxed": 0.89}, "of_which_the_images'_correction_in_r²SCAN_eV": 0.11, "to_add_for_a_free_energy_eV": {"for its H, against 0.05 bar of H₂": {"100 °C": 0.31}}}, {"charge": "−1", "searched_as": "a hydroxyl beside two trapped electrons", "starting_structures": "82, of which 13 gave electrons to the conduction band, 7 went to another place or bonding and 3 trapped their charge elsewhere in the film", "hydrogen_is": "a hydroxyl", "hydrogen": [{"nearest_O_Å": 1.007, "next_O_Å": 1.6, "between_those_O_Å": 2.6, "nearest_O's_metals": "Zn at 1.99 Å (4 O), Zn at 2.03 Å (4 O), Zn at 2.10 Å (4 O)", "Bader_charge_e": 0.62}], "trapped_electrons": {"of_the_highest_filled_level": "Ga with 3 O has 24% (and gains 0.81 e), Zn with 3 O has 19% (and gains 0.39 e)", "closest_of_those_metals": "Ga–Zn at 2.33 Å, against 4.44 in the perfect film"}, "from_the_chosen_site_Å": 3.26, "film's_change": {"furthest_move": "Ga by 2.00 Å", "move_over_0.5_Å": "1 Ga, 3 Zn and 3 O", "bonds_broken": "3 Ga–O and 3 Zn–O", "bonds_made": "2 Ga–O and 4 Zn–O"}, "atoms_within_3.5_Å_xyz": "H 0.00 0.00 0.00; O 0.41 -0.58 -0.72; O -0.41 0.98 1.20; Zn 2.36 -0.41 -0.31; Zn -0.10 -2.43 -0.07; Zn -0.38 0.35 -2.43; Zn 1.33 0.93 1.97; Ga -0.90 2.51 0.05; O -1.17 1.93 -1.67; O 2.48 -0.69 1.55; O -2.94 -0.41 -0.85; O 0.08 -2.53 1.95; Zn -2.00 1.14 2.28; O 2.01 2.48 0.83; Ga -3.03 -1.51 0.55", "H's_wavenumbers_cm⁻¹": [2872, 1152, 1141], "trapped_electrons'_Kohn–Sham_level_eV": {"r²SCAN": -0.68, "HSE06": -1.41, "DD-PBE0": -2.52, "HISS": -2.0, "HSE06, relaxed": -1.44}, "formation_energy_eV": {"r²SCAN": 0.61, "HSE06": 0.32, "DD-PBE0": -0.18, "HISS": -0.01, "HSE06, relaxed": 0.29}, "of_which_the_images'_correction_in_r²SCAN_eV": 0.11, "relaxed_at_+1,_in_r²SCAN_at_the_lower_cutoff": {"over_the_form_given_at_+1_eV": 0.91, "film's_furthest_atom_from_its_first_place_Å": 1.58}}], "level_(+1/−1)_from_the_conduction_edge_eV": {"r²SCAN": 0.49, "HSE06": 0.23, "DD-PBE0": -0.26, "HISS": -0.05, "HSE06, relaxed": 0.22}, "that_level_with_each_form_at_−1_eV": {"searched as H⁻ on metal": {"r²SCAN": 0.72, "HSE06": 0.52, "DD-PBE0": 0.03, "HISS": 0.23, "HSE06, relaxed": 0.51}, "searched as a hydroxyl beside two trapped electrons": {"r²SCAN": 0.49, "HSE06": 0.23, "DD-PBE0": -0.26, "HISS": -0.05, "HSE06, relaxed": 0.22}}, "stable_charge_at_the_conduction_edge,_before_any_hop": {"r²SCAN": "+1", "HSE06": "+1", "DD-PBE0": "−1", "HISS": "−1", "HSE06, relaxed": "+1"}, "those_methods_agree_on_it": false, "notes": ["At charge +1, the film doesn't go back once the defect is undone, but in r²SCAN stays 0.26 eV over where it began.", "In the second form at −1, the film doesn't go back once the defect is undone, but in r²SCAN stays 0.11 eV over where it began."], "note_on_the_runs": "A run of rough relaxations has up to four, with the time of all and the steps of the longest.", "run_times": ["rough r²SCAN relaxations of a search, in our DFT code, 55 runs (162 to 163 atoms): 54 to 2,173 s each on 4 vCPUs (AMD EPYC, Intel Xeon).", "relaxations with a learned potential, and not DFT, 2 runs (163 atoms): 3 s each on one shared H100.", "r²SCAN relaxation and single point, in our DFT code, 6 runs (162 to 163 atoms): 145 to 520 s each on 8 vCPUs (AMD EPYC, Intel Xeon).", "single points in HSE06, DD-PBE0, HISS, with the search for lower states, in our DFT code, 4 runs (162 to 163 atoms): 37 to 45 s each on one H100.", "HSE06 relaxation and single point, in our DFT code, 4 runs (162 to 163 atoms): 20 to 43 s each on one H100.", "r²SCAN force constants by finite differences, in our DFT code, 3 runs (163 atoms): 132 to 308 s each on 8 vCPUs (AMD EPYC).", "the molecule H₂ in each method, in our DFT code (2 atoms): 50 s on one H200.", "single points in r²SCAN, HSE06, DD-PBE0, HISS, with the search for lower states, in our DFT code (162 atoms): 117 s on one H100.", "single points in HSE06, with the search for lower states, in our DFT code (162 atoms): 39 s on one H100."]}